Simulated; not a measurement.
{"formula": "Zr2MnRu5B2", "space_group": "P4/mbm", "property": "relaxed structure and formation energy", "method": {"name": "r²SCAN", "program": "dft", "known_error": "On magnetic metals in our tests, it missed measured formation enthalpies by 0.08 eV per atom and volumes by 2% on average. Its competing phases and elements may have used any of our builds. Put on one zero, their energies agreed within 0.13 meV per atom in nine of ten, but about one magnetic run in fifty ended in another state."}, "notes": ["A learned potential took the relaxation's first steps, and DFT finished it. No distortion of lower symmetry was looked for, except any that an order of spins or orbitals brings, so the crystal may be unstable against one.", "The hull is built from a list of measured and predicted phases of these elements, in the same method. Most of those were relaxed by a learned potential and then loosely by DFT, which in a few left the potential's cell as it was.", "In our tests the cohesive energies of 22 transition metals missed by 0.4 eV per atom on average, and a compound carries its elements' errors in proportion.", "The states at the Fermi level are averaged over about 0.1 eV.", "A label such as Ru1 counts that element's sites, in the structure's order.", "Our list of phases has no other structure of this formula, so none was compared.", "A non-collinear magnetic order, of which none was calculated, may be lower.", "r²SCAN can give a metal moments that are too large, or that the real one lacks, and can choose the wrong order."], "caution": "Some of these results are doubtful; see the notes after them.", "values": {"formation_energy_eV_per_atom": -0.596, "energy_above_hull_meV_per_atom": 0, "cohesive_energy_eV_per_atom": 6.44, "band_gap_eV": 0.0, "states_at_fermi_level_per_eV_per_atom": 0.5, "unenhanced_sommerfeld_coefficient_mJ_per_K2_per_mol_of_atoms": 1.19, "density_g_per_cm3": 9.55, "volume_Å3_per_atom": 13.3, "magnetic_order": "ferromagnetic", "kind_of_order_is_decided_in_this_method": false, "net_moment_μB_per_formula_unit": 2.52, "dimensions_of_bonding": 3, "is_polar": false, "nearest_neighbours_Å": {"Ru–B": 2.2, "Mn–Ru": 2.61, "Zr–B": 2.64}, "neighbours": {"Zr": "3 B (1 at 2.64 and 2 at 2.83 Å), 10 Ru (2 at 2.78, 4 at 2.83 and 4 at 2.94 Å), 2 Zr at 3.07 Å and 2 Mn at 3.43 Å", "Mn": "8 Ru at 2.61 Å, 2 Mn at 3.07 Å and 4 Zr at 3.43 Å", "Ru1": "4 B at 2.24 Å, 6 Ru (4 at 2.73 and 2 at 3.07 Å) and 4 Zr at 2.78 Å", "Ru2": "2 B at 2.20 Å (88° apart), 2 Mn at 2.61 Å, 6 Ru at 2.73 to 3.07 Å and 4 Zr (2 at 2.83 and 2 at 2.94 Å)", "B": "6 Ru (4 at 2.20 and 2 at 2.24 Å) and 3 Zr (1 at 2.64 and 2 at 2.83 Å)"}, "lowest_mixture_of_other_formulas": [{"formula": "Zr3Ru5B2", "space_group": "P4/mbm", "share_of_atoms": 0.5, "formation_energy_eV_per_atom": -0.678, "structure_is_from": "Alexandria"}, {"formula": "Zr2Ru5B4", "space_group": "Pbam", "share_of_atoms": 0.275, "formation_energy_eV_per_atom": -0.605, "structure_is_by_analogy": true}, {"formula": "MnRu", "space_group": "Pm-3m", "share_of_atoms": 0.2, "formation_energy_eV_per_atom": -0.122, "structure_is_by_analogy": true}, {"formula": "Ru", "share_of_atoms": 0.025}], "energy_above_that_mixture_meV_per_atom": -67}, "structure": {"cell": {"a": 9.307, "c": 3.07}, "sites": [["Zr", "4g", 0.176, 0.676, 0], ["Mn", "2a", 0, 0, 0], ["Ru", "2c", 0, 0.5, 0.5], ["Ru", "8j", 0.0711, 0.2149, 0.5], ["B", "4g", 0.3763, 0.8763, 0]], "relaxed_in": "r²SCAN", "before_relaxation": {"source": "a guess, made by putting other elements into another crystal's structure, and relaxing or resizing it with learned potentials", "space_group": "P4/mbm", "cell": {"a": 9.327, "c": 3.073}, "sites": [["Zr", "4g", 0.1759, 0.6759, 0], ["Mn", "2a", 0, 0, 0], ["Ru", "2c", 0, 0.5, 0.5], ["Ru", "8j", 0.0708, 0.2153, 0.5], ["B", "4g", 0.3764, 0.8764, 0]]}}, "notes_on_the_results": {"notes": ["The formation energy is relative to ω-Zr (lower in r²SCAN than its usual form), antiferromagnetic δ-Mn (lower in r²SCAN than its usual form), hcp Ru and α-rhombohedral B.", "The relaxed crystal is itself among the listed phases, one built by analogy with a form of Zr₂FeRu₅B₂.", "The magnetic order is undecided, since the lowest states are too close to rank with confidence."]}, "run_times": {"relaxation_and_ground_state": ["The learned potential PET-OMat, first guess at the structure, which DFT may not use (20 atoms): 10 s on 4 vCPUs (AMD EPYC).", "r²SCAN single point (20 atoms, 32 k-points, spin-polarised): 27 s on 4 vCPUs (AMD EPYC).", "r²SCAN single point, 15 runs (spin-polarised): from 11 s (20 atoms, 162 k-points, light settings) to 2.2 min (80 atoms, 100 k-points) on 16 vCPUs, summing to 9.0 min.", "r²SCAN relaxation, 3 runs (spin-polarised): from 24 s (20 atoms, 144 k-points, 5 steps) to 1.9 min (80 atoms, 36 k-points, 4 steps) on 16 vCPUs (AMD EPYC), summing to 2.9 min.", "r²SCAN single point with band energies (20 atoms, 400 k-points, bands at 114 k-points, spin-polarised): 45 s on 16 vCPUs (AMD EPYC).", "Together these used 3.4 vCPU-hours."]}}